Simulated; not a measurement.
{"formula": "Ba2AuIn4Ga3", "space_group": "P-4m2", "property": "electric field gradients and quadrupole couplings", "method": {"name": "r²SCAN", "program": "dft", "known_error": "These runs use's own PAW data, which differ from the ground state's."}, "notes": ["The gradients are for atoms at rest. Vzz is the tensor's principal value of largest size. A coupling is the size of eQVzz/h, for the isotope's tabulated quadrupole moment Q (Stone, IAEA, INDC(NDS)-0833, 2021). A site's number counts its element's sites in the structure's order.", "Spin–orbit coupling is left out, which can move the gradients at and beside Au and In. In our tests it moved some heavy elements' by next to nothing, and Bi's in Bi₂Se₃ by over half."], "structure": {"cell": {"a": 4.784, "c": 11.483}, "sites": [["Ba", "2g", 0, 0.5, 0.2438], ["Au", "1a", 0, 0, 0], ["In", "1c", 0.5, 0.5, 0.5], ["In", "1d", 0, 0, 0.5], ["In", "2g", 0, 0.5, 0.8754], ["Ga", "1b", 0.5, 0.5, 0], ["Ga", "2g", 0, 0.5, 0.6369]], "relaxed_in": "r²SCAN", "starting_structure": "a calculated one from the Alexandria database"}, "values": {"sites": {"Ba": {"Vzz_1e21_V_per_m2": -3.3, "asymmetry": 0.54, "isotope": "137Ba", "quadrupole_coupling_size_MHz": 18.8, "highest_NQR_line_MHz": 9.84}, "Au": {"Vzz_1e21_V_per_m2": -10.8, "asymmetry": 0.0, "Vzz_axis": "along c", "isotope": "197Au", "quadrupole_coupling_size_MHz": 143, "highest_NQR_line_MHz": 71.5}, "In1": {"Vzz_1e21_V_per_m2": -9.21, "asymmetry": 0.0, "isotope": "115In", "quadrupole_coupling_size_MHz": 172, "highest_NQR_line_MHz": 28.6}, "In2": {"Vzz_1e21_V_per_m2": -8.6, "asymmetry": 0.0, "isotope": "115In", "quadrupole_coupling_size_MHz": 161, "highest_NQR_line_MHz": 26.8}, "In3": {"Vzz_1e21_V_per_m2": -1.31, "asymmetry": 0.52, "isotope": "115In", "quadrupole_coupling_size_MHz": 24.5, "highest_NQR_line_MHz": 3.99}, "Ga1": {"Vzz_1e21_V_per_m2": -6.59, "asymmetry": 0.0, "isotope": "69Ga", "quadrupole_coupling_size_MHz": 27.2, "highest_NQR_line_MHz": 13.6}, "Ga2": {"Vzz_1e21_V_per_m2": -0.79, "asymmetry": 0.38, "isotope": "69Ga", "quadrupole_coupling_size_MHz": 3.27, "highest_NQR_line_MHz": 1.67}}}, "ground_state": {"method": "r²SCAN", "program": "dft", "energy_above_hull_meV_per_atom": 45, "magnetic_order": "none"}, "notes_on_the_results": {"notes": ["By Löwdin's projections in the DFT code, Au's d orbitals hold 9.66 electrons, and dxy + dx²−y² − (dxz + dyz)/2 − dz² is 0.00, with z along the axis of Vzz. These counts move charge from anions to cations, so they compare only between sites with like neighbours, and to about 0.03 electron. A positive imbalance makes Vzz more positive, but uneven p orbitals, which aren't counted, often outweigh it.", "The gradient at Au is less sure than the known error says. Those of linear gold(I) were 11 to 38% too small, and those of square-planar gold(III) up to 1.9 mm/s off, most of all where the measured one is near zero.", "At Ba, In1, In2, In3, Ga1 and Ga2, a coarser mesh of k-points may change the gradient by up to a quarter, or by 0.04 × 10²¹ V/m² where it is small."]}, "run_times": {"this_property": ["r²SCAN single point with electric field gradients (10 atoms, 1,440 k-points): 3.7 min on 4 vCPUs (Intel Xeon).", "r²SCAN single point with electric field gradients on a coarser k-mesh as a check (10 atoms, 726 k-points): 71 s on 4 vCPUs (Intel Xeon).", "r²SCAN single point (10 atoms, 384 k-points): 56 s on 4 vCPUs (AMD EPYC).", "Together these used 23 vCPU-minutes."]}}